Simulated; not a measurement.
{"formula": "K3Na2IrO6", "space_group": "C2/m", "property": "magnetocrystalline anisotropy and orbital moments", "method": {"name": "r²SCAN with spin–orbit coupling, by second variation with a local stand-in for r²SCAN's exchange–correlation kernel in the spins' response", "program": "dft", "known_error": "On 20 ferromagnetic metals in our tests, given their measured structures and orders, it had the measured easy direction for 15 and the anisotropy constant within a factor of two for 10, but another order can reverse its sign."}, "notes": ["These values belong to the calculated collinear order, which may well not be the real one, and another order would have others.", "The finest k-mesh has 1,920 points, with 102 empty bands and a smearing of 0.1 eV.", "An element's sites are numbered as they come in the structure.", "The remaining notes are on the crystal's structure and ground state.", "Without a U, r²SCAN can turn an insulating oxide or halide with moments into a metal.", "The magnetic orders were compared without spin–orbit coupling, which is strong on Ir, and can change which is lowest.", "r²SCAN can give a metal moments that are too large, or that the real one lacks, and can choose the wrong order."], "caution": "The crystal's structure or ground state is in some doubt; see the notes after the results.", "structure": {"cell": {"a": 5.835, "b": 10.045, "c": 6.154, "beta": 108.27}, "sites": [["K", "2a", 0, 0, 0], ["K", "4g", 0, 0.3222, 0], ["Na", "4h", 0, 0.1654, 0.5], ["Ir", "2d", 0, 0.5, 0.5], ["O", "4i", 0.295, 0, 0.6914], ["O", "8j", 0.1989, 0.364, 0.6855]], "relaxed_in": "r²SCAN", "starting_structure": "a calculated one from the Alexandria database"}, "values": {"anisotropy_constant_MJ_per_m3": null}, "ground_state": {"method": "r²SCAN", "program": "dft", "energy_above_hull_meV_per_atom": 11, "magnetic_order": "ferromagnetic", "kind_of_order_is_decided_in_this_method": false}, "notes_on_the_results": {"notes": ["None of the figures below is given as a value, since it is an oxide or a halide that comes out as a metal, which is often false and then spoils the anisotropy.", "Spin–orbit coupling is added to the collinear state by second variation. In r²SCAN the spin moments within atomic spheres are Ir 0.79, O1 0.14, O2 0.11 μB. The net spin moment gives μ₀M = 0.14 T.", "The easiest direction comes out as b. Spins along [1 0 0.39] cost 1.02 meV per magnetic atom more, and along [−0.12 0 1], the hardest, 5.23. The barrier between the first two is K = 0.95 MJ/m³, to within about 0.90 from the k-points and their smearing.", "Orbital moments within atomic spheres, in second variation, with the spins along b and then along [1 0 0.39], and positive where parallel to the atom's spin: Ir −0.245 and −0.237; O1 0.012 and −0.007; O2 −0.027 and −0.019 μB.", "The remaining notes are on the crystal's structure and ground state.", "The magnetic order is undecided, since the lowest states are too close to rank with confidence."]}, "run_times": {"this_property": ["r²SCAN single point with force-theorem magnetic anisotropy, 2 runs (12 atoms, 240 k-points, spin-polarised): 57 s and 3.4 min (1,920-point k-mesh for the non-self-consistent bands) on 16 vCPUs (Intel Xeon).", "pymatgen, Ewald sums of magnetic dipoles: 1 s on 4 vCPUs (AMD EPYC).", "Together these used 69 vCPU-minutes."]}}